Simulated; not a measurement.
{"formula": "Mg7Bi5", "space_group": "C2/m", "property": "Bader charges", "method": {"name": "r²SCAN+rVV10, with Bader's analysis of the density", "program": "our DFT code", "known_error": "In our tests on over 100 crystals, our DFT code's and VASP's mean charges of an element differed by 0.01 e in the median, and by about 0.3 e at most, in perchlorates, where our DFT code's match a calculation with all the electrons."}, "notes": ["Sites are numbered by element in the order of the structure's list, and are given only where an element's atoms differ by 0.05 e or more.", "A Bader charge is not an oxidation state: in a salt it's usually smaller, and in an alloy it also counts how the atoms share the space.", "Our own script averages the atoms' charges, and gives any maximum of the density on a bond between two like atoms of a non-metal or metalloid to those atoms.", "Electrons between the atoms, as in an electride, count as an atom's unless the density has a maximum there.", "The values leave out spin–orbit coupling."], "values": {"mean_charges_e": {"Mg": 1.52, "Bi": -2.12}, "charges_of_unlike_sites_e": {"Bi1": -2.03, "Bi2": -2.25, "Bi3": -2.05}, "mean_basin_volumes_Å3": {"Mg": 8.6, "Bi": 55.5}}, "structure": {"cell": {"a": 14.618, "b": 4.071, "c": 11.88, "beta": 107.1}, "sites": [["Mg", "2a", 0, 0, 0], ["Mg", "4i", 0.1588, 0, 0.5385], ["Mg", "4i", 0.2457, 0, 0.8544], ["Mg", "4i", 0.4503, 0, 0.7156], ["Bi", "2d", 0, 0.5, 0.5], ["Bi", "4i", 0.2002, 0, 0.3054], ["Bi", "4i", 0.3855, 0, 0.0845]], "relaxed_in": "r²SCAN+rVV10", "starting_structure": "a calculated one from the Alexandria database"}, "ground_state": {"method": "r²SCAN+rVV10", "program": "our DFT code", "energy_above_hull_meV_per_atom": 85, "magnetic_order": "none"}, "notes_on_the_results": {"notes": ["The remaining notes are on the crystal's structure and ground state.", "Spin–orbit coupling takes the ground state's density of states at the Fermi level from 0.13 to 0.18 per eV per atom."]}, "run_times": {"this_property": ["Our DFT code, r²SCAN+rVV10 single point with Bader charges (12 atoms, 288 k-points): 24 s on 16 vCPUs (AMD EPYC)."]}}